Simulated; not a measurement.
{"formula": "Nb2SiTe4", "space_group": "P2_1/c", "property": "point defect", "of": {"defect": "Br on Te's site", "site": ["Te", "4e", 0.1156, 0.733, 0.8808]}, "method": {"name": "r²SCAN+rVV10 supercell at one k-point, searched from several starting structures in PBEsol, corrected for its size, and set against HSE06's band edges", "program": "VASP 6.6.1, with our DFT code for the band edges and the permittivity, and pydefect 0.10.1 for the correction"}, "notes": ["Br₂ is taken as no richer than at 1000 K and 1 bar, and all else is at 0 K.", "Only the nearest neighbours are listed, so longer bonds may be left out."], "caution": "Some of these results are doubtful; see the notes after them.", "values": {"host_band_gap_eV": 0.38, "stable_charges": [1, 0], "transition_levels": [{"charges": "+1/0", "above_valence_band_eV": 0.24, "below_conduction_band_eV": 0.14}], "formation_energy_with_fermi_level_at_valence_band_top_eV": {"+1": 0.97, "0": 1.21}, "formation_energy_with_fermi_level_in_mid_gap_eV": 1.16, "growth_for_these_energies": {"favours_the_defect": "most", "chemical_potentials_from_elements_at_0_K_eV": {"Br": -1.08, "Te": -0.27}, "in_equilibrium_with": ["solid NbSi₂ from the Materials Project", "solid Nb₃TeBr₇ (structure by analogy)"]}, "unpaired_electrons": {"+1": 0, "0": 1}}, "structure": {"cell": {"a": 6.36, "b": 7.924, "c": 15.003, "beta": 106.88}, "sites": [["Nb", "4e", 0.1466, 0.0367, 0.2497], ["Nb", "4e", 0.3536, 0.7124, 0.2501], ["Si", "4e", 0.2499, 0.1255, 0.7503], ["Te", "4e", 0.0631, 0.2347, 0.881], ["Te", "4e", 0.1156, 0.733, 0.8808], ["Te", "4e", 0.3845, 0.5176, 0.6188], ["Te", "4e", 0.4362, 0.017, 0.6193]], "relaxed_in": "r²SCAN+rVV10", "starting_structure": "a calculated one from the Materials Project"}, "ground_state": {"method": "r²SCAN+rVV10", "program": "our DFT code", "energy_above_hull_meV_per_atom": 0, "magnetic_order": "none"}, "notes_on_the_results": {"notes": ["Charges from +1 to −1 were calculated, in a supercell of 56 atoms whose images lie 10.2 Å apart. There, at one mean-value k-point, away from Γ, VASP relaxed twelve defect structures with PBEsol, and then, with r²SCAN+rVV10, the best at each charge that the defect held. A relaxation stops, often at its first step in the second functional, once it is predicted to gain under 4 meV more in the first or 8 meV in the second, and that gain is counted. One that runs out of steps may have up to 50 meV left. The size correction (after Kumagai and Oba) uses a static permittivity of 9 to 23 by axis, from our DFT code's perturbation theory with r²SCAN. That functional gives this crystal a direct gap of only 0.41 eV, so the permittivity is a rough one, from a coarse k-mesh that avoids the points of high symmetry. Of three sites it is on the one that is lowest at a charge of +1, by 0.00 and 0.01 eV in PBEsol. Its other charges were started only there, and on another site its levels may differ. Of the four sites that Te has, only three were calculated.", "Aligned by the mean electrostatic potential, HSE06's valence-band top lies 0.13 eV below r²SCAN+rVV10's, and its conduction-band bottom 0.06 eV above r²SCAN+rVV10's, whose gap is 0.19 eV with the supercell's settings. These values leave out spin–orbit coupling, which hardly changes the ground state's gap. Unless it is said below, a deep level stays put while those edges move, so its depth changes by that edge's shift.", "At a charge of 0 the electron has a wide orbital made of the band's own states, so that electron's energy is counted from the conduction-band bottom, and moves with it from r²SCAN to HSE06.", "At a charge of +1, it has 3 Nb at 2.72 to 2.87 Å, 1 Si at 2.83 Å and 1 Te at 3.27 Å, where Te had 1 Si at 2.71 Å, 3 Nb at 2.84 to 2.95 Å and 1 Te at 3.33 Å. At a charge of 0, with one unpaired electron and 56% of the atoms' spin on five Nb, it has 3 Nb at 2.72 to 2.88 Å, 1 Si at 2.85 Å and 1 Te at 3.27 Å, where Te had 1 Si at 2.71 Å, 3 Nb at 2.84 to 2.95 Å and 1 Te at 3.33 Å.", "At a charge of −1 the extra electrons spread widely from each of the search's usual starting structures that settled in PBEsol, whose conduction band lies too low. So four distorted starting structures were relaxed again at a k-point where that band lies 0.37 eV higher. None gave a settled structure with those electrons localised in the gap. A DX centre isn't ruled out.", "With the Fermi level at the valence-band top, the formation energy is 1.68 eV at a charge of −1. By these runs that charge is never stable, and in a larger cell the defect may not keep it.", "The remaining notes are on the crystal's structure and ground state.", "The ground state's band edges weren't searched for again with spin–orbit coupling, so its gap with that may be too wide.", "In r²SCAN+rVV10, a gap as narrow as this crystal's is often half the real one, or less."], "on_the_method": {"known_error": "Twenty donors' levels were 0.15 eV from measured ones on average, but the seven deeper than 0.1 eV were 0.4 off and the worst 1.4; formation energies were 0.5 eV off for Schottky and Frenkel pairs, nearly all in halides, and a like calculation of neutral oxygen vacancies was 0.8 eV off."}}, "run_times": {"this_property": ["Our DFT code, r²SCAN single point (28 atoms, 18 k-points): 20 s on 4 vCPUs (AMD EPYC).", "Our DFT code, r²SCAN single point (28 atoms, 60 k-points): 23 s on 16 vCPUs (AMD EPYC).", "Our DFT code, r²SCAN single point with band energies, 2 runs (28 atoms, 36 k-points): 29 s (bands at 26 k-points) and 50 s (bands at 92 k-points) on 16 vCPUs (AMD EPYC).", "Our DFT code, HSE06 single point with band energies, 3 runs (28 atoms, 16 k-points): from 5.5 min (bands at 3 k-points) to 8.8 min (bands at 9 k-points) on 32 vCPUs (AMD EPYC), summing to 23 min.", "Our DFT code, HSE06 single point (28 atoms, 16 k-points): 3.8 min on 32 vCPUs (AMD EPYC).", "Our DFT code, r²SCAN single point with band energies (28 atoms, 30 k-points, bands at 4 k-points): 14 s on 16 vCPUs (AMD EPYC).", "Our DFT code, r²SCAN DFPT permittivity and Born charges with their ground state (28 atoms, 18 k-points): 17 min on 16 vCPUs (AMD EPYC).", "Our DFT code, r²SCAN DFPT Γ-point phonons with their ground state (28 atoms, 18 k-points): 2.8 h on 16 vCPUs (AMD EPYC).", "pydefect, finite-size charge corrections, 12 runs: 2 to 4 s each on 4 vCPUs (AMD EPYC), summing to 38 s.", "Its runs, timed or not, include those on the perfect crystal, and any on an element, but not those behind its hull of competing phases."]}}